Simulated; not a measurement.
{"formula": "OsSbSe", "space_group": "P2_1/c", "property": "point defect", "of": {"defect": "As on Se's site"}, "method": {"name": "r²SCAN supercell at one k-point, searched from several starting structures in PBEsol, corrected for its size, and set against HSE06's band edges", "program": "VASP 6.6.1, with our DFT code for the band edges and the permittivity, and pydefect 0.10.1 for the correction", "known_error": "Twenty-four acceptors' levels were 0.26 eV from measured ones on average, and mostly too deep; formation energies were 0.5 eV off for Schottky and Frenkel pairs, nearly all in halides, and a like calculation of neutral oxygen vacancies was 0.8 eV off."}, "notes": ["Charges from +1 to −1 were calculated, in a supercell of 48 atoms whose images lie 9.5 Å apart. There, at one mean-value k-point, away from Γ, VASP relaxed eight defect structures with PBEsol, and then, with r²SCAN, the best at each charge that the defect held. A relaxation stops, often at its first step in the second functional, once it is predicted to gain under 4 meV more in the first or 8 meV in the second, and that gain is counted. One that runs out of steps may have up to 50 meV left. The size correction (after Kumagai and Oba) uses a static permittivity of 24 to 26 by axis.", "This method has missed carriers that trap themselves on low-spin Co in its oxides, so it may miss one on Os here, and a level near a band edge may in truth be deeper.", "Only the nearest neighbours are listed, so longer bonds may be left out.", "The remaining notes are on the crystal's structure and ground state.", "The gap in r²SCAN is typically 20 to 30% too narrow, by our tests.", "With spin–orbit coupling a gap in r²SCAN is usually too narrow, so it needn't be nearer the real one than the gap without."], "caution": "Some of these results are doubtful; see the notes after them.", "values": {"host_band_gap_eV": 1.79, "stable_charges": [0, -1], "further_charges_may_be_stable": true, "transition_levels": [{"charges": "0/-1", "above_valence_band_eV": null, "below_conduction_band_eV": null}], "formation_energy_with_fermi_level_at_valence_band_top_eV": {"0": null, "-1": 0.73}, "formation_energy_with_fermi_level_in_mid_gap_eV": -0.17, "growth_for_these_energies": {"favours_the_defect": "most", "chemical_potentials_from_elements_at_0_K_eV": {"As": -0.33, "Se": -0.54}, "in_equilibrium_with": ["solid OsSb₂ from the Materials Project", "solid OsAs₂ from the Materials Project"]}, "unpaired_electrons": {"0": 1, "-1": 0}}, "structure": {"cell": {"a": 6.414, "b": 6.338, "c": 6.454, "beta": 112.8}, "sites": [["Os", "4e", 0.2131, 0.0053, 0.2001], ["Sb", "4e", 0.3553, 0.635, 0.121], ["Se", "4e", 0.1502, 0.1331, 0.8175]], "relaxed_in": "r²SCAN", "starting_structure": "a calculated one from the Materials Project"}, "ground_state": {"method": "r²SCAN", "program": "our DFT code", "energy_above_hull_meV_per_atom": 0, "magnetic_order": "none"}, "notes_on_the_results": {"notes": ["Aligned by the mean electrostatic potential, HSE06's valence-band top lies 0.37 eV below r²SCAN's, and its conduction-band bottom 0.18 eV above r²SCAN's, whose gap is 1.24 eV with the supercell's settings. These values leave out spin–orbit coupling, which narrows the ground state's gap by 0.12 eV. Unless it is said below, a deep level stays put while those edges move, so its depth changes by that edge's shift.", "At a charge of 0 the hole has a wide orbital made of the band's own states, so that hole's energy is counted from the valence-band top, and moves with it from r²SCAN to HSE06. It isn't clear whether one of its orbitals shifts with a band edge from r²SCAN to HSE06, which leaves its acceptor level (between 0.07 and 0.44 eV above the valence-band top) unsettled.", "At a charge of −1, it has 3 Os at 2.46 to 2.49 Å and 1 Sb at 2.68 Å, where Se had 3 Os at 2.45 to 2.50 Å and 1 Sb at 2.74 Å. At a charge of 0, with one unpaired electron and 45% of the atoms' spin on two Os, it has 3 Os at 2.46 to 2.50 Å and 1 Sb at 2.69 Å, where Se had 3 Os at 2.45 to 2.50 Å and 1 Sb at 2.74 Å.", "These numbers aren't settled, and are only for information. With the Fermi level at the valence-band top, the formation energy came out at 0.66 eV at a charge of 0. Counted from the valence-band top, the runs put the level (0/−1) at 0.07 eV.", "With the Fermi level at the valence-band top, the formation energy is 0.76 eV at a charge of +1. By these runs that charge is never stable, and in a larger cell the defect may not keep it.", "With the Fermi level less than 1.06 eV below the conduction-band bottom its energy is below zero, so it would form until it had pushed the Fermi level back."]}, "run_times": {"this_property": ["Our DFT code, r²SCAN single point (12 atoms, 40 k-points): 10 s on 4 vCPUs (Intel Xeon).", "Our DFT code, HSE06 single point with band energies (12 atoms, 72 k-points, bands at 7 k-points): 4.8 min on 16 vCPUs (Intel Xeon).", "Our DFT code, r²SCAN single point with band energies (12 atoms, 80 k-points, bands at 4 k-points): 17 s on 4 vCPUs (Intel Xeon).", "Our DFT code, r²SCAN DFPT Γ-point phonons, permittivity and Born charges with their ground state (12 atoms, 96 k-points, further k-points of its own for the field's response): 1.8 min on 16 vCPUs (Intel Xeon).", "pydefect, finite-size charge corrections, 8 runs: 2 to 3 s each on 4 vCPUs (AMD EPYC), summing to 17 s.", "Its runs, timed or not, include those on the perfect crystal, and any on an element, but not those behind its hull of competing phases."]}}